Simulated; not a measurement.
{"formula": "Hf3Zr2In2", "space_group": "C2/m", "property": "optical response and colour of a metal", "method": {"name": "r²SCAN", "program": "dft", "known_error": "In our tests on 21 metals, its reflectance near 633 nm missed the measured one by 4 percentage points in the median, but by 19 to 28 in copper, TiN and AuAl₂, and in an earlier test by 38 in VN."}, "notes": ["The spectrum is that of independent particles, without local fields or spin–orbit coupling. The free electrons' damping isn't calculated, but taken as 0.1 eV. The transitions between bands are smeared by 0.1 eV, and their lifetimes, which would smooth peaks and dips, are left out.", "A reflectance is a flat surface's at normal incidence, and the colour is that of its mirror reflection in daylight. They and ε are means over polarisations. The film is free-standing and has that mean ε, and the sunlight is AM1.5G. The sphere is far smaller than the wavelength, and a value for a range is a mean over photon energy.", "The lowest plasmon is taken as the first energy at which ε₁ rises through zero with an ε₂ under 2, or under 5 if that zero is sharp. The strongest peak of energy loss can lie far higher. Over 8 eV ε₁ often grazes zero, so the plasmon can be many eV wide, and another zero could have counted. Its energy hasn't been tested against measurement."], "structure": {"cell": {"a": 10.418, "b": 4.163, "c": 7.182, "beta": 95.55}, "sites": [["Hf", "2a", 0, 0, 0], ["Hf", "4i", 0.2813, 0, 0.8593], ["Zr", "4i", 0.1432, 0, 0.4265], ["In", "4i", 0.4269, 0, 0.2789]], "relaxed_in": "r²SCAN", "starting_structure": "a calculated one from the Alexandria database"}, "values": {"unscreened_plasma_energy_of_free_electrons_eV": 2.63, "least_unscreened_plasma_energy_over_polarisations_eV": 2.4, "polarisation_of_plasmon_and_onset": "in the direction in which the crystal conducts best", "lowest_plasmon_eV": 15.61, "interband_onset_eV": null, "reflectance_percent": {"450 nm": 50, "550 nm": 52, "633 nm": 56, "650 nm": 56}, "permittivity_at_633_nm": {"ε1": -0.56, "ε2": 23}, "interband_ε2": {"0.5 eV": 64, "0.75 eV": 53, "1 eV": 41, "1.25 eV": 30, "1.5 eV": 27, "2 eV": 22, "3 eV": 15, "5 eV": 9.1}, "plasmonic_quality_−ε1/ε2_at_633_nm": 0.02, "colour_CIELAB": {"L*": 78, "a*": 2, "b*": 3, "C*": 4}, "sunlight_absorbed_by_an_opaque_piece_percent": 43, "daylight_through_a_10_nm_film_percent": 24, "width_of_hyperbolic_range_eV": 0.0, "absorption_of_a_small_sphere_in_water_um2_per_um3": {"400 to 700 nm": 15, "700 to 1350 nm": 4.9}, "mean_interband_ε2_from_800_to_2500_nm": 41}, "ground_state": {"method": "r²SCAN", "program": "dft", "energy_above_hull_meV_per_atom": 37, "magnetic_order": "none"}, "notes_on_the_results": {"notes": ["The free electrons' plasma energy is 2.63 eV (2.8 along b, 2.7 at 16° from c and 2.4 at 21° from a). The plasmon is given for light polarised in the direction in which the crystal conducts best. That polarisation's ε₁ first rises through zero at 0.47 eV, but with an ε₂ of 68 that is too damped to count as a plasmon. The lowest zero that is sharp, or has little loss, is the plasmon at 15.61 eV.", "For light polarised in the direction in which the crystal conducts best, the ε₂ of the transitions between bands is already over 1 at 0.3 eV, the lowest energy that is looked at, so no onset is given. A clear window, in which it stays under 1 just above the plasmon, is looked for only where the plasmon lies under 5 eV.", "At 633 nm, by axis, ε is −1.2 + 22i along b, −1.1 + 23i at 11° from a and 0.64 + 24i at 17° from c. Depending on the polarisation, the reflectance runs from 55 to 58%, a contrast of 3 points.", "The absorption of a small sphere of it in water has no strong, clear peak between 0.5 and 5 eV, but rises to 56 μm² per μm³ by 5 eV. The sphere's plasmon needs ε₁ near −3.5 and a small ε₂.", "From 2.24 eV to 3.49 eV, ε₁ is negative for one polarisation and positive for another, and that is the widest of several such stretches. But to count as hyperbolic it has to be larger in size than ε₂ in both, and no such range is 0.05 eV wide. Within that stretch it comes nearest at 3.20 eV, where ε is −3.1 + 12i at 22° from c and 1.6 + 14i along b."]}, "run_times": {"this_property": ["r²SCAN single point with independent-particle optics (7 atoms, 432 k-points, 216-point k-mesh for the optics, 135 bands, k·p interpolation between the k-points): 2.0 min on 4 vCPUs (AMD EPYC)."]}}